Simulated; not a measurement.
{"formula": "RuP4", "space_group": "P2_1/c", "property": "Seebeck coefficient against doping and temperature", "of": {"carriers": "electrons"}, "method": {"name": "Boltzmann equation at a constant relaxation time, on HSE06's bands with spin–orbit coupling, as our own script fitted them to its levels and r²SCAN's", "program": "The DFT code and BoltzTraP2 26.3.1", "known_error": "In our tests on 16 doped crystals with gaps under 1 eV in r²SCAN, it missed 66 measured coefficients by 20 μV/K in the median, and nine in ten by under 70."}, "notes": ["BoltzTraP2 interpolated the bands from 602 k-points that symmetry leaves distinct, and misses further points near the edges by about 1 meV.", "Each mass is that of one parabolic band with as many electrons and the same conductivity or Seebeck coefficient.", "The values without an axis are for grains of all orientations side by side. In so low a symmetry the axes are the conductivity's principal ones, which are found anew at each doping and temperature.", "While one sign of carrier conducts, the coefficient depends on how the relaxation time changes with energy, and not on its length. The second set of values has scattering in proportion to the density of states, which in doped crystals missed measurements by more, nearly always falling short, and sometimes had the wrong sign.", "Doping only moves the Fermi level in the static crystal's bands, which is crude at 10²¹ per cm³. Phonon drag and polarons are left out, and whether the crystal can be so doped or so heated isn't calculated."], "caution": "Some of these results are doubtful; see the notes after them.", "values": {"net_doping_per_cm3": [1e+18, 1e+19, 1e+20, 1e+21], "seebeck_coefficient_microvolt_per_K": {"300 K": [-621, -425, -242, -90], "600 K": [-725, -527, -331, -148], "900 K": [-768, -573, -376, -184]}, "seebeck_coefficient_with_scattering_by_density_of_states_microvolt_per_K": {"300 K": [-464, -273, -128, -43], "600 K": [-625, -428, -241, -99], "900 K": [-703, -510, -316, -151]}, "seebeck_coefficient_by_axis_microvolt_per_K": {"best conducting": {"300 K": [-623, -426, -240, -87], "600 K": [-722, -524, -328, -146], "900 K": [-768, -571, -374, -183]}, "second": {"300 K": [-628, -432, -249, -95], "600 K": [-733, -535, -338, -155], "900 K": [-775, -580, -382, -190]}, "third": {"300 K": [-597, -403, -230, -89], "600 K": [-715, -517, -322, -139], "900 K": [-749, -560, -362, -168]}}, "conductivity_over_relaxation_time_1e18_per_ohm_m_s": {"300 K": [0.039, 0.38, 3.8, 33], "600 K": [0.032, 0.32, 3.2, 28], "900 K": [0.028, 0.27, 2.7, 25]}, "conductivity_over_relaxation_time_by_axis_1e18_per_ohm_m_s": {"best conducting": {"300 K": [0.058, 0.58, 5.7, 48], "600 K": [0.048, 0.48, 4.7, 41], "900 K": [0.04, 0.4, 4.0, 36]}, "second": {"300 K": [0.04, 0.4, 4.0, 37], "600 K": [0.036, 0.36, 3.5, 33], "900 K": [0.031, 0.31, 3.1, 29]}, "third": {"300 K": [0.018, 0.17, 1.6, 13], "600 K": [0.013, 0.13, 1.3, 11], "900 K": [0.011, 0.11, 1.1, 9.3]}}, "undoped_seebeck_coefficient_microvolt_per_K": {"900 K": 194}, "undoped_seebeck_coefficient_with_scattering_by_density_of_states_microvolt_per_K": {"900 K": 379}, "undoped_seebeck_coefficient_by_axis_microvolt_per_K": {"best conducting": {"900 K": 369}, "second": {"900 K": -109}, "third": {"900 K": 352}}, "undoped_conductivity_over_relaxation_time_1e18_per_ohm_m_s": {"900 K": 0.0023}, "undoped_conductivity_over_relaxation_time_by_axis_1e18_per_ohm_m_s": {"best conducting": {"900 K": 0.0028}, "second": {"900 K": 0.0025}, "third": {"900 K": 0.0015}}, "undoped_carriers_of_each_sign_per_cm3": {"900 K": 3.3e+16}, "fermi_level_above_the_conduction_band_bottom_eV": {"300 K": [-0.1, -0.04, 0.03, 0.13], "600 K": [-0.28, -0.16, -0.04, 0.11], "900 K": [-0.49, -0.31, -0.13, 0.07]}, "conductivity_mass_in_electron_masses": {"300 K": [0.73, 0.73, 0.75, 0.86], "600 K": [0.87, 0.87, 0.89, 1.0], "900 K": [1.0, 1.0, 1.0, 1.1]}, "seebeck_mass_in_electron_masses": {"300 K": [2.7, 2.7, 2.9, 3.2], "600 K": [3.0, 3.0, 3.0, 3.0], "900 K": [2.9, 2.9, 2.9, 2.8]}, "highest_power_factor_over_relaxation_time_1e10_W_per_m_K2_s": {"300 K": 30, "600 K": 63, "900 K": 84}, "doping_at_that_power_factor_per_cm3": {"300 K": 4e+20, "600 K": 8e+20, "900 K": 1e+21}, "seebeck_coefficient_at_that_power_factor_microvolt_per_K": {"300 K": -137, "600 K": -166, "900 K": -184}, "gap_of_these_bands_eV": 1.49}, "structure": {"cell": {"a": 4.703, "b": 4.691, "c": 7.122, "beta": 99.49}, "sites": [["Ru", "2a", 0, 0, 0], ["P", "4e", 0.2151, 0.1911, 0.7485], ["P", "4e", 0.3797, 0.6493, 0.0888]], "relaxed_in": "r²SCAN", "starting_structure": "a calculated one from the Materials Project"}, "ground_state": {"method": "r²SCAN", "program": "dft", "energy_above_hull_meV_per_atom": 17, "magnetic_order": "none"}, "notes_on_the_results": {"notes": ["The bands are r²SCAN's, corrected by a fit to HSE06's own levels at 63 k-points. Near the edges the fit misses a point that is left out of it by about 6 meV, on average.", "The bands have a gap of 1.49 eV, against a gap of 0.96 eV in r²SCAN with spin–orbit coupling.", "Within 0.3 eV of their bottom, the conduction bands have minima at Γ (one valley), at the zone-boundary point k = (0.5, 0, 0) (one valley, 0.03 eV higher), at a point near k = (0.26, 0.19, −0.35) (4 valleys, 0.04 eV higher), at the zone-boundary point k = (0, 0.5, 0.5) (one valley, 0.26 eV higher) and further off at other points. Here k is in the reciprocal axes of the conventional cell. Valleys with a barrier of under 15 meV between them count as one.", "The undoped values hang on the gap, and the coefficient above all on the assumption that electrons and holes have the same relaxation time. At 900 K they hold only for a perfect crystal, since a real one's defects can outnumber so few carriers. At 300 and 600 K the gap is too wide for the sums to give them.", "The highest power factor is sought among the dopings of 10¹⁷ to 10²¹ per cm³ that give the coefficient the carriers' own sign, and leave the Fermi level within 0.5 eV of the gap. At 900 K it is still rising at one of those limits.", "The remaining notes are on the crystal's structure and ground state.", "The crystal lies 17 meV per atom above another structure of this formula, a measured one (COD 1534314) in space group P-1.", "At its size, the gap in r²SCAN is typically 20 to 40% too narrow, by our tests, and can be under half the real one."]}, "run_times": {"this_property": ["r²SCAN+SOC single point with band energies, 8 runs (10 atoms, 120 k-points): from 7 s (bands at 16 k-points) to 24 s (bands at 131 k-points) on 16 vCPUs, summing to 2.1 min.", "Gaussian-process model of a hybrid's correction to the bands, 3 runs: 1 to 2 s each on 4 vCPUs (AMD EPYC), summing to 5 s.", "HSE06+SOC single point with band energies, 2 runs (10 atoms, 32 k-points, light settings): 52 s (bands at 20 k-points) and 74 s (bands at 27 k-points) on 16 vCPUs (AMD EPYC).", "BoltzTraP2, band interpolation and Boltzmann transport (10 atoms, 8 bands, 602 irreducible k-points): 8 s on 4 vCPUs (AMD EPYC).", "BoltzTraP2, band interpolation and search for valleys (10 atoms, 8 bands, 602 irreducible k-points): 6 s on 4 vCPUs (AMD EPYC).", "Together these used 68 vCPU-minutes."]}}